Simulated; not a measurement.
{"formula": "CdZnSe2", "space_group": "Pnma", "property": "phonon spectrum", "method": {"name": "harmonic phonons by finite displacements in r²SCAN+rVV10", "program": "Our DFT code for the forces and phonopy 4.13 for the interpolation, with our own scripts for the force constants and sums", "known_error": "In our tests of r²SCAN, 11 of 136 crystals with a measured structure had an imaginary mode, and in 7 crystals whose lowest mode was at 20i to 73i cm⁻¹, VASP's lay within 9 cm⁻¹ of it."}, "notes": ["The force constants are from frozen waves at 8 distinct wavevectors, on a superlattice that is at least 7 Å across.", "The LO–TO splitting is from Born charges and ε∞ found by perturbation theory in our DFT code with r²SCAN.", "The zone's boundary is listed only where a wave doubles the cell.", "The dispersion's lines are in the reciprocal axes of the conventional cell, and run from Γ up to the wave that doubles the primitive cell. A point with * is interpolated, which is least sure for the lowest branches, and can make a real mode imaginary. At ζ = 0 the longitudinal modes have their shift for that direction. On a superlattice under 10 Å across, a low mode with * can be off by half or more, as one was in our test of HfVGe.", "A negative frequency is an imaginary one.", "Wavevectors q are in the reciprocal axes of the conventional cell.", "The remaining notes are on the crystal's structure and ground state.", "The gap in r²SCAN+rVV10 is typically 20 to 30% too narrow, by our tests."], "caution": "Some of these results are doubtful; see the notes after them.", "structure": {"cell": {"a": 6.739, "b": 3.949, "c": 14.593}, "sites": [["Cd", "4c", 0.1737, 0.25, 0.0909], ["Zn", "4c", 0.3036, 0.25, 0.8374], ["Se", "4c", 0.163, 0.25, 0.6846], ["Se", "4c", 0.2877, 0.25, 0.4305]], "relaxed_in": "r²SCAN+rVV10", "starting_structure": "a calculated one from the Alexandria database"}, "values": {"has_imaginary_modes": true, "most_imaginary_frequency_cm-1": -32, "most_imaginary_at": "Γ", "highest_frequency_cm-1": 246, "optical_frequencies_at_gamma_cm-1": [-32, 8, 23, 25, 41, 42, 43, 44, 49, 53, 58, 62, 73, 78, 79, 89, 91, 110, 113, 143, 144, 158, 159, 160, 162, 162, 163, 166, 169, 171, 175, 176, 178, 185, 190, 190, 192, 199, 204, 211, 212, 223, 225, 226, 246], "frequencies_at_zone_boundary_cm-1": {"q = (0, 0, 1/2)": [-24, -24, 20, 20, 21, 21, 38, 38, 46, 46, 47, 47, 56, 56, 57, 57, 76, 76, 103, 103, 112, 112, 144, 144, 161, 161, 162, 162, 162, 162, 168, 168, 175, 175, 176, 176, 189, 189, 190, 190, 202, 202, 213, 213, 226, 226, 245, 245], "q = (1/2, 0, 0)": [-21, -21, 29, 29, 32, 32, 46, 46, 48, 48, 49, 49, 57, 57, 58, 58, 83, 83, 91, 91, 116, 116, 126, 126, 156, 156, 161, 161, 163, 163, 167, 167, 172, 172, 174, 174, 197, 197, 198, 198, 208, 208, 220, 220, 231, 231, 233, 233], "q = (1/2, 0, 1/2)": [-7, -7, 23, 23, 41, 41, 42, 42, 47, 47, 49, 49, 57, 57, 57, 57, 83, 83, 87, 87, 121, 121, 124, 124, 161, 161, 162, 162, 163, 163, 164, 164, 168, 168, 174, 174, 195, 195, 200, 200, 207, 207, 221, 221, 232, 232, 232, 232], "q = (0, 1/2, 1/2)": [29, 29, 37, 37, 51, 51, 56, 56, 57, 57, 61, 61, 68, 68, 79, 79, 96, 96, 101, 101, 122, 122, 152, 152, 157, 157, 159, 159, 170, 170, 174, 174, 187, 187, 188, 188, 202, 202, 205, 205, 207, 207, 208, 208, 220, 220, 222, 222], "q = (0, 1/2, 0)": [33, 33, 37, 37, 49, 49, 55, 55, 58, 58, 60, 60, 67, 67, 79, 79, 93, 93, 103, 103, 124, 124, 152, 152, 157, 157, 160, 160, 171, 171, 172, 172, 188, 188, 188, 188, 202, 202, 205, 205, 207, 207, 207, 207, 220, 220, 222, 222], "q = (1/2, 1/2, 1/2)": [34, 34, 34, 34, 45, 45, 45, 45, 53, 53, 53, 53, 66, 66, 66, 66, 103, 103, 103, 103, 141, 141, 141, 141, 168, 168, 168, 168, 177, 177, 177, 177, 191, 191, 191, 191, 198, 198, 198, 198, 203, 203, 203, 203, 222, 222, 222, 222], "q = (1/2, 1/2, 0)": [37, 37, 37, 37, 45, 45, 45, 45, 53, 53, 53, 53, 64, 64, 64, 64, 103, 103, 103, 103, 142, 142, 142, 142, 167, 167, 167, 167, 178, 178, 178, 178, 191, 191, 191, 191, 198, 198, 198, 198, 203, 203, 203, 203, 222, 222, 222, 222]}, "dispersion_cm-1": {"(ζ, 0, 0)": {"ζ = 0": [-32, 0, 0, 0, 8, 23, 25, 41, 42, 43, 44, 49, 53, 58, 62, 73, 78, 79, 89, 91, 110, 113, 143, 144, 158, 159, 160, 162, 162, 163, 166, 169, 174, 175, 176, 178, 185, 190, 192, 196, 199, 211, 212, 221, 223, 225, 239, 246], "ζ = 1/4*": [-29, -9, 21, 22, 27, 31, 37, 43, 43, 46, 48, 50, 53, 54, 59, 69, 72, 81, 90, 94, 109, 113, 137, 144, 151, 160, 161, 162, 163, 163, 163, 167, 169, 174, 177, 177, 190, 193, 196, 198, 208, 208, 216, 220, 225, 227, 237, 241], "ζ = 1/2": [-21, -21, 29, 29, 32, 32, 46, 46, 48, 48, 49, 49, 57, 57, 58, 58, 83, 83, 91, 91, 116, 116, 126, 126, 156, 156, 161, 161, 163, 163, 167, 167, 172, 172, 174, 174, 197, 197, 198, 198, 208, 208, 220, 220, 231, 231, 233, 233]}, "(0, ζ, 0)": {"ζ = 0": [-32, 0, 0, 0, 8, 23, 25, 41, 42, 43, 44, 53, 56, 58, 62, 73, 78, 79, 89, 91, 110, 113, 143, 144, 158, 159, 162, 162, 163, 166, 169, 171, 175, 176, 178, 185, 190, 190, 192, 199, 204, 211, 212, 215, 223, 225, 226, 246], "ζ = 1/4*": [-13, 26, 35, 36, 39, 45, 51, 52, 53, 55, 61, 61, 67, 74, 77, 83, 89, 90, 92, 100, 109, 113, 140, 144, 150, 157, 158, 159, 168, 168, 172, 181, 182, 189, 189, 191, 192, 192, 195, 197, 204, 208, 211, 213, 220, 223, 224, 227], "ζ = 1/2": [33, 33, 37, 37, 49, 49, 55, 55, 58, 58, 60, 60, 67, 67, 79, 79, 93, 93, 103, 103, 124, 124, 152, 152, 157, 157, 160, 160, 171, 171, 172, 172, 188, 188, 188, 188, 202, 202, 205, 205, 207, 207, 207, 207, 220, 220, 222, 222]}, "(0, 0, ζ)": {"ζ = 0": [-32, 0, 0, 0, 8, 23, 25, 41, 42, 43, 44, 49, 53, 58, 62, 73, 78, 79, 89, 109, 110, 113, 143, 144, 158, 160, 162, 162, 163, 166, 169, 170, 171, 175, 176, 178, 185, 190, 190, 192, 199, 204, 212, 214, 225, 226, 243, 246], "ζ = 1/4*": [-30, -14, 10, 14, 22, 23, 26, 37, 41, 45, 49, 50, 54, 58, 60, 66, 74, 78, 96, 107, 110, 113, 144, 144, 159, 160, 161, 162, 163, 167, 167, 169, 172, 175, 177, 177, 186, 190, 190, 192, 200, 203, 212, 214, 225, 226, 244, 245], "ζ = 1/2": [-24, -24, 20, 20, 21, 21, 38, 38, 46, 46, 47, 47, 56, 56, 57, 57, 76, 76, 103, 103, 112, 112, 144, 144, 161, 161, 162, 162, 162, 162, 168, 168, 175, 175, 176, 176, 189, 189, 190, 190, 202, 202, 213, 213, 226, 226, 245, 245]}}, "density_of_states": {"bin_width_cm-1": 20, "percent_of_modes": [1, 9, 14, 9, 6, 4, 3, 7, 14, 14, 10, 8, 0], "percent_imaginary": 0.7}, "mean_frequency_cm-1": null, "zero_point_energy_meV_per_atom": null, "vibrational_entropy_J_per_K_mol_atoms": null, "isochoric_heat_capacity_J_per_K_mol_atoms": null}, "ground_state": {"method": "r²SCAN+rVV10", "program": "our DFT code", "energy_above_hull_meV_per_atom": 85, "magnetic_order": "none"}, "notes_on_the_results": {"notes": ["There are imaginary modes at 4 of the 8 wavevectors that were calculated. The lowest calculated mode is 32i cm⁻¹ at Γ. It has 51% of its kinetic energy on Se, 38% on Cd and 11% on Zn, and moves the atoms mostly along b. So the crystal would distort at 0 K, unless zero-point motion prevents it. Heat can make such a structure stable, which harmonic phonons can't show.", "The optical frequencies at Γ are without the shift of the longitudinal modes, which takes none above the highest.", "The sums over the modes don't count as values, since they need every mode to be real. With every imaginary mode, which is 0.7% of all, taken as a real one of the same size, the sums over the zone give a mean frequency of 130 cm⁻¹, a zero-point energy of 24.2 meV per atom, and at 298 K an entropy of 42.0 and a heat capacity of 23.9 J/(K·mol of atoms).", "The remaining notes are on the crystal's structure and ground state.", "Another structure of this formula, one built by analogy in space group I-42d, lies 81 meV per atom below the crystal."]}, "run_times": {"this_property": ["Our DFT code, r²SCAN+rVV10 single point (16 atoms, 64 k-points): 33 s on 4 vCPUs (AMD EPYC).", "Our DFT code, r²SCAN+rVV10 single point, 64 runs: from 15 s (16 atoms, 64 k-points) to 67 s (32 atoms, 32 k-points) on 16 vCPUs (AMD EPYC), summing to 38 min.", "Our DFT code, r²SCAN DFPT permittivity and Born charges with their ground state (16 atoms, 64 k-points, 512-point k-mesh for the density and further k-points of its own for the field's response): 4.7 min on 16 vCPUs (AMD EPYC).", "phonopy, phonon spectrum and thermal properties from given force constants (16 atoms): 3 s on 4 vCPUs (AMD EPYC).", "phonopy, phonon density of states from given force constants (16 atoms): 2 s on 4 vCPUs (AMD EPYC).", "phonopy, phonon dispersion from given force constants (16 atoms): 2 s on 4 vCPUs (AMD EPYC).", "Together these used 12 vCPU-hours."]}}